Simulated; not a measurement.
{"material": "amorphous La₅₄Hf₂₄Al₂₂ oxynitride with 48% N", "nominal_atomic_percent": {"Al": 9.54, "Hf": 10.41, "La": 23.41, "N": 27.19, "O": 29.45}, "how_its_cells_were_made": "The learned potential PET-MAD-S 1.6 cooled 6 melts of about 99 atoms (starting temperature 4300 to 4500 K) at 95 to 99 K/ps, with its pressure corrected to DFT's, to 45% of their starting temperature, and then to 300 K in a few ps. VASP, in r²SCAN+rVV10 without spin, then relaxed each glass's atoms and volume at 0 K. Springs kept the hot anions from pairing. So fast a quench leaves more disorder than a real glass has, and the composition may really crystallise or unmix.", "cell": "Number 3 of 6. One cell's values scatter about the glass's.", "atoms_in_the_cell": {"Al": 10, "Hf": 10, "La": 23, "N": 27, "O": 29}, "structure": {"method": "A learned potential's quench, last relaxed in r²SCAN+rVV10 by our DFT code.", "cubic_cell_side_angstrom": 11.495, "positions_angstrom": {"Al": [[4.69, 9.57, 2.6], [8.45, 1.39, 6.61], [0.75, 6.55, 10.58], [6.2, 0.09, 4.65], [5.31, 4.92, 10.12], [9.51, 7.66, 1.09], [9.68, 10.49, 1.73], [6.31, 1.8, 10.64], [5.78, 7.82, 9.14], [6.8, 0.07, 1.56]], "Hf": [[3.84, 7.07, 0.12], [3.62, 3.15, 6.23], [6.39, 8.95, 0.44], [8.8, 2.83, 10.08], [10.59, 7.9, 3.75], [6.18, 2.94, 4.35], [3.27, 1.95, 9.33], [11.36, 9.28, 10.76], [4.79, 6.4, 6.31], [2.27, 4.85, 9.07]], "La": [[11.07, 7.95, 7.0], [0.2, 1.78, 4.2], [2.69, 8.28, 8.75], [5.45, 0.33, 7.68], [0.57, 11.49, 8.12], [7.46, 8.65, 6.69], [1.53, 5.68, 5.05], [3.03, 3.72, 0.87], [4.83, 5.72, 3.25], [6.84, 3.89, 7.72], [7.27, 8.4, 3.61], [0.24, 1.21, 0.2], [11.2, 4.69, 1.52], [3.57, 10.76, 11.05], [8.74, 5.18, 4.72], [8.63, 2.23, 2.34], [1.6, 8.03, 2.16], [10.96, 3.58, 7.47], [8.8, 6.55, 9.51], [3.66, 1.0, 3.23], [2.68, 9.54, 5.2], [7.39, 5.16, 0.92], [8.58, 11.01, 9.78]], "N": [[6.66, 1.1, 3.15], [7.83, 2.94, 5.67], [5.08, 4.35, 5.49], [6.34, 6.06, 9.01], [10.64, 7.13, 11.24], [5.22, 10.7, 1.22], [1.0, 6.54, 8.69], [5.04, 0.76, 9.97], [7.77, 1.47, 8.44], [7.64, 1.11, 0.19], [7.09, 4.3, 3.03], [10.65, 8.93, 1.96], [9.17, 4.26, 8.77], [1.71, 2.93, 8.35], [9.18, 8.44, 5.02], [1.34, 4.87, 11.06], [6.7, 3.58, 10.39], [0.77, 8.26, 4.77], [7.89, 10.02, 1.62], [4.82, 1.41, 5.32], [6.57, 6.8, 5.3], [1.92, 8.05, 11.15], [5.33, 7.92, 1.84], [10.55, 9.61, 8.98], [5.41, 10.0, 4.25], [4.85, 8.6, 10.55], [3.53, 7.03, 4.92]], "O": [[10.34, 0.52, 2.39], [4.68, 2.53, 7.86], [2.56, 1.56, 11.25], [9.32, 3.68, 0.43], [3.75, 6.25, 9.76], [7.41, 11.44, 6.02], [2.95, 9.82, 2.64], [10.88, 5.44, 6.01], [1.85, 3.26, 5.2], [5.09, 5.4, 0.37], [8.94, 7.21, 7.46], [2.97, 0.12, 8.4], [10.2, 3.58, 3.46], [10.42, 1.57, 9.81], [4.27, 3.24, 2.88], [1.47, 9.53, 7.24], [2.95, 6.14, 1.81], [7.19, 9.0, 9.15], [0.25, 6.21, 3.1], [7.91, 7.52, 0.25], [1.16, 10.81, 10.47], [10.28, 1.37, 6.51], [10.18, 10.73, 0.03], [3.88, 3.79, 10.06], [3.2, 5.12, 7.17], [9.09, 6.62, 2.5], [1.08, 2.66, 1.97], [4.89, 8.14, 7.59], [1.9, 0.27, 4.5]]}}, "density": {"method": "The volume that VASP's r²SCAN+rVV10 gave after the learned potential's quench.", "known_error": "It was 4% from the measured density (root mean square) in 45 oxide glasses and dense films.", "g_per_cm3": 6.66}, "thermal_conductivity": {"method": "Calculated by the harmonic theory of Allen and Feldman, in r²SCAN+rVV10 without spin, by our plane-wave PAW DFT code. That relaxed the cell's atoms again at its volume, to 0.003 eV/Å, and found its force constants by perturbation theory, at 500 eV and Γ. They were interpolated to 4×4×4 wavevectors, with the long-ranged forces of the Born charges. A mode's diffusivity sums its couplings to the others by the heat flux, and we gave that sum's delta function a Gaussian's standard deviation of 0.98 meV, which is four spacings of the lower half of the modes. The modes have Bose–Einstein statistics, and the structure is frozen at every temperature. Anharmonicity, the long free paths of sound waves, any electrons' heat and a film's interfaces are left out.", "known_error": "It usually reads low, and it failed its check on films. For about 55 bulk oxide glasses at room temperature, it gave a median 0.8 of the measured value, and 0.65 to 1.1 for eight in ten. About a quarter of those were measured as diffusivities, which we multiplied by our own heat capacities. For 19 oxide and nitride films the median was 0.8 too, but that range was 0.5 to 1.6, and it predicted the changes between one laboratory's films no better than assuming none. In–Zn and In–Ga–Zn oxides read 0.45 to 0.75, and no oxide of Hf or Zr could be checked. Other temperatures are nearly unchecked, and the cold values can be much lower still, as Si₃N₄'s was at 100 K.", "at_300_k_w_per_m_k": 0.733, "along_x_y_and_z_at_300_k_w_per_m_k": [0.795, 0.688, 0.716], "by_temperature_w_per_m_k": {"100 K": 0.383, "150 K": 0.521, "200 K": 0.619, "250 K": 0.686, "300 K": 0.733, "400 K": 0.789, "500 K": 0.82, "600 K": 0.838}}, "dielectric_response": {"method": "Perturbation theory in r²SCAN+rVV10 by our DFT code, on a shifted 2×2×2 mesh, with the ions' part from the harmonic modes at Γ. One soft mode can dominate that part in a cell.", "known_error": "These weren't themselves checked against measurements. In 356 oxide cells both constants were a median 2% above those of a method in VASP, whose static constant erred by about 25% against measured oxides. That one was 1.6 to 1.8 times too high for five of nine films with much La or Zr, and only 0.4 to 0.6 of the four highest measured constants, those of Nb₂O₅, SrTa₂O₆, LaLuO₃ and a bismuth borate.", "electronic_dielectric_constant": 5.41, "static_dielectric_constant": 28.1, "mean_born_charges_e": {"Al": 2.53, "Hf": 4.38, "La": 4.13, "N": -3.18, "O": -2.7}}, "run_times": ["r²SCAN+rVV10 relaxation, perturbation theory with a field and Allen–Feldman sums in our DFT code (99 atoms): 832 s on 16 vCPUs (AMD EPYC)."]}